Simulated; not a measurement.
{"formula": "CaCu2In5", "space_group": "Immm", "property": "relaxed structure and formation energy", "method": {"name": "r²SCAN", "program": "dft", "known_error": "On alloys and other crystals with few anions or none in our tests, it missed measured formation enthalpies by 0.05 eV per atom and volumes by 1.5% on average. Its competing phases and elements may have used any of our builds. Put on one zero, their energies agreed within 0.13 meV per atom in nine of ten, but about one magnetic run in fifty ended in another state."}, "notes": ["A learned potential took the relaxation's first steps, and DFT finished it. No distortion of lower symmetry was looked for, except any that an order of spins or orbitals brings, so the crystal may be unstable against one.", "The hull is built from a list of measured and predicted phases of these elements, in the same method. Most of those were relaxed by a learned potential and then loosely by DFT, which in a few left the potential's cell as it was.", "In our tests the cohesive energies of 22 transition metals missed by 0.4 eV per atom on average, and a compound carries its elements' errors in proportion.", "The states at the Fermi level are averaged over about 0.1 eV.", "A label such as In1 counts that element's sites, in the structure's order.", "The formation energy is relative to fcc Ca, fcc Cu and tetragonal In.", "Our list of phases has no other structure of this formula, so none was compared."], "structure": {"cell": {"a": 4.312, "b": 7.805, "c": 10.598}, "sites": [["Ca", "2a", 0, 0, 0], ["Cu", "4j", 0.5, 0, 0.252], ["In", "2d", 0.5, 0, 0.5], ["In", "8l", 0, 0.1975, 0.3486]], "relaxed_in": "r²SCAN", "before_relaxation": {"source": "a calculated one from the Open Quantum Materials Database", "space_group": "Immm", "cell": {"a": 4.343, "b": 7.962, "c": 10.683}, "sites": [["Ca", "2a", 0, 0, 0], ["Cu", "4j", 0.5, 0, 0.2481], ["In", "2d", 0.5, 0, 0.5], ["In", "8l", 0, 0.1975, 0.349]]}}, "values": {"formation_energy_eV_per_atom": -0.204, "energy_above_hull_meV_per_atom": 63, "cohesive_energy_eV_per_atom": 2.94, "band_gap_eV": 0.0, "states_at_fermi_level_per_eV_per_atom": 0.25, "unenhanced_sommerfeld_coefficient_mJ_per_K2_per_mol_of_atoms": 0.6, "density_g_per_cm3": 6.9, "volume_Å3_per_atom": 22.29, "magnetic_order": "none", "dimensions_of_bonding": 3, "is_polar": false, "nearest_neighbours_Å": {"Cu–In": 2.59, "Ca–Cu": 3.43}, "neighbours": {"Ca": "4 Cu at 3.43 Å and 14 In (8 at 3.58, 2 at 3.90 and 4 at 4.00 Å)", "Cu": "7 In (2 at 2.59, 1 at 2.63 and 4 at 2.84 Å) and 2 Ca at 3.43 Å", "In1": "2 Cu at 2.63 Å (180° apart), 8 In at 3.10 Å and 2 Ca at 3.90 Å", "In2": "3 Cu (1 at 2.59 and 2 at 2.84 Å), 6 In at 3.08 to 3.21 Å and 2 Ca at 3.58 Å"}, "lowest_mixture_of_other_formulas": [{"formula": "CaIn2", "space_group": "P6_3/mmc", "share_of_atoms": 0.375, "formation_energy_eV_per_atom": -0.594, "structure_is_from": "the Materials Project"}, {"formula": "CuIn2", "space_group": "Fm-3m", "share_of_atoms": 0.375, "formation_energy_eV_per_atom": -0.078, "structure_is_by_analogy": true}, {"formula": "CuIn", "space_group": "P6/mmm", "share_of_atoms": 0.25, "formation_energy_eV_per_atom": -0.061, "structure_is_from": "Alexandria"}], "energy_above_that_mixture_meV_per_atom": 63}, "notes_on_the_results": {"notes": ["No moments survive from a start with parallel spins."]}, "run_times": {"relaxation_and_ground_state": ["The learned potential PET-MAD, first guess at the structure, which DFT may not use (8 atoms): 14 s on 4 vCPUs (AMD EPYC).", "r²SCAN single point, 4 runs (8 atoms): from 9 s (192 k-points, light settings) to 23 s (540 k-points) on 4 vCPUs (AMD EPYC), summing to 65 s.", "r²SCAN relaxation, 2 runs (8 atoms): 11 s (288 k-points, 6 steps) and 12 s (540 k-points, 4 steps) on 16 vCPUs (AMD EPYC).", "r²SCAN single point with band energies (8 atoms, 288 k-points, bands at 228 k-points): 11 s on 16 vCPUs (AMD EPYC).", "Together these used 14 vCPU-minutes."]}}